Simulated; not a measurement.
{"formula": "FeIr6Ga", "space_group": "P4/mmm", "property": "magnetic ground state among collinear orders", "method": {"name": "r²SCAN", "program": "dft", "known_error": "On metals of V to Ni other than oxides and halides in our tests, it told rightly whether a magnet has a net moment or is an antiferromagnet in 82 of 96, made strong magnets' net moments 14% too large on average, and gave moments to 13 of 22 that have no magnetic order. Its competing phases and elements may have used any of our builds. Put on one zero, their energies agreed within 0.13 meV per atom in nine of ten, but about one magnetic run in fifty ended in another state."}, "notes": ["The moments are spins alone, and a site's is that within a sphere whose radius is about 0.4 of its atom's shortest bond.", "A label such as Ir1 counts that element's sites, in the structure's order.", "The values with spin–orbit coupling rest on a further run, with no atom moved and the spins started along c. All the others leave it out.", "The polarisation is averaged over about 0.1 eV.", "Moments that are too large can reverse the polarisation's sign, as they do in iron.", "r²SCAN puts the magnetic metals Cr, Fe and Co too low in energy beside many of their compounds, so one that has been made can seem unstable, most of all where that element is among its competing phases.", "In our tests r²SCAN made most magnetic metals' net moments too large, a few by over half. A weak moment can be several times too large, and even a large one may not be real."], "caution": "Some of these results are doubtful; see the notes after them.", "structure": {"cell": {"a": 3.838, "c": 7.61}, "sites": [["Fe", "1a", 0, 0, 0], ["Ir", "1c", 0.5, 0.5, 0], ["Ir", "1d", 0.5, 0.5, 0.5], ["Ir", "4i", 0, 0.5, 0.2458], ["Ga", "1b", 0, 0, 0.5]], "relaxed_in": "r²SCAN", "starting_structure": "a calculated one from the Alexandria database"}, "values": {"magnetic_order": "ferromagnetic", "kind_of_order_is_decided_in_this_method": false, "net_moment_μB_per_formula_unit": 3.53, "magnetisation_T": 0.37, "site_moments_μB": {"Fe": 3.21, "Ir1": 0.16, "Ir2": -0.03, "Ir3": 0.1}, "spin_polarisation_at_fermi_level_percent": 1, "with_spin_orbit": {"sizes_of_spin_moments_μB": {"Fe": 3.19, "Ir": {"from": 0.0, "to": 0.18}}, "net_spin_moment_μB_per_formula_unit": 3.66}, "without_it_on_the_same_k_points": {"sizes_of_spin_moments_μB": {"Fe": 3.21, "Ir": {"from": 0.04, "to": 0.21}}, "net_spin_moment_μB_per_formula_unit": 3.85}, "list_of_orders": [{"order": "parallel spins", "energy_meV_per_magnetic_atom": 0}, {"order": "spins opposed in half of the Fe–Fe pairs at 3.84 Å and all at 7.60 Å", "energy_meV_per_magnetic_atom": 4.1}, {"order": "spins opposed in none of the Fe–Fe pairs at 3.84 Å and half at 7.60 Å", "energy_meV_per_magnetic_atom": 14.4}, {"order": "spins opposed in none of the Fe–Fe pairs at 3.84 Å and all at 7.60 Å", "energy_meV_per_magnetic_atom": 33}, {"order": "spins opposed in all of the Fe–Fe pairs at 3.84 Å and none at 7.60 Å", "energy_meV_per_magnetic_atom": 83}]}, "ground_state": {"method": "r²SCAN", "program": "dft", "energy_above_hull_meV_per_atom": 96}, "notes_on_the_results": {"notes": ["By their coarse meshes of k-points, the list's energies can be several meV off.", "The magnetic order is undecided, since the lowest states are too close to rank with confidence. One of them has opposed spins and no net moment, and the values are for another.", "This is the lowest state found from eight collinear starts. The list's distances and energies, per Fe, are from rougher runs with fewer k-points, on the structure relaxed from parallel spins. With the two compared states relaxed and with the full k-points, the best other state lies 3.6 meV per Fe higher. The list leaves out further states, from +36 up."]}}